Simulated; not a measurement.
{"material": "amorphous Sb₃₉Ge₂₁Se₄₀", "family": "infrared chalcogenide glasses", "design": {"base": "Se", "second": "Sb", "second_percent": 39, "third": "Ge", "third_percent": 21, "fourth": null, "fourth_percent": 0}, "nominal_atomic_percent": {"Ge": 21.0, "Sb": 39.0, "Se": 40.0}, "method": "A learned potential (a NEP) cooled 6 melts of about 100 atoms (starting temperature 1200 K) at 0.7 K/ps, under 0.3 GPa, and another, PET-MAD, annealed them. r²SCAN+rVV10 then relaxed each glass's atoms and volume at 0 K. The melts were cooled under a load, which was chosen to bring six trial glasses near their measured densities. So fast a quench leaves more disorder than a real glass has, and the composition may really crystallise or unmix. VASP then calculated the cells in r²SCAN+rVV10 at one k-point, without spin. A cell counts as relaxed if no force is over 0.15 eV/Å. A learned potential proposes how the ions follow a strain or a field, and directions in which it slides are pinned. That can leave one cell's modulus a fifth too high. The moduli are Voigt's averages, an upper bound. Neighbours are counted within 0.4 Å of the sum of their covalent radii but not across four-membered rings, and their means are over the atoms. The mean bond length averages each kind of bond's median. The formation energy is from the elements' crystals and molecules, whose runs had their own cutoff and k-meshes, with no correction. The electrons' responses are plain r²SCAN's. The spectrum is of independent electrons on a finer mesh, with the empty bands raised by HSE06's shift. Tauc's line is fitted where α is 100,000 to 400,000 per cm. The index is at 1550 nm, from that spectrum alone. The index leaves out the defects' absorption, below the Tauc gap or under 0.25 eV in r²SCAN. A nearly gapless cell's index can be a fifth from the others'.", "check_against_measurements": {"summary": "Against measurements on chalcogenide films and glasses, this method's mean error, and its root-mean-square error in a change, were: density 3% low and 4% (32 cases, and 1 with no value); Young's modulus 14% low and 20% (32 cases); index 7% high and 11% (18 cases); dielectric constant κ 4% high and 24% (8 cases, and 2 with no value); Tauc gap 22% low and 29% (27 cases). Over amorphous materials of all sorts, they were 1% high and 2% for 50 bond lengths, and 1% high and 13% for 53 coordination numbers. Between like materials the Tauc gap did no better than predicting no change. There were too few cases to judge dielectric constant κ. No formation energy or thermal conductivity was compared.", "properties": {"density": {"bar": "met", "least_change_taken_as_resolved": "10%"}, "Young's modulus": {"bar": "missed, with an error in a change of 20%, against a bar of 13% and 44% for predicting no change", "least_change_taken_as_resolved": "22%"}, "refractive index": {"bar": "missed, with an error in a change of 11%, against a bar of 3.5% and 22% for predicting no change", "least_change_taken_as_resolved": "13%"}, "mean bond length": {"bar": "missed, with an error in a change of 2.7% among films, against a bar of 2% and 22% for predicting no change", "least_change_taken_as_resolved": "4%"}, "mean coordination number": {"bar": "missed, with an error in a change of 13% (15% among films), against a bar of 10% and 69% for predicting no change", "least_change_taken_as_resolved": "17%"}}, "failed": {"Tauc gap, between like materials": "an error in a change of 29%, against a bar of 9% and 24% for predicting no change"}}, "remarks": ["Tauc's line is fitted to the cells' mean r²SCAN spectrum of independent electrons, raised by that much, where α is 100,000 to 400,000 cm⁻¹."], "caution": "Some of these results are doubtful; see the notes after them.", "density_g_per_cm3": {"mean": 5.341, "standard_error": 0.018, "cells": 6}, "youngs_modulus_gpa": {"mean": 28.143, "standard_error": 1.345, "cells": 6}, "refractive_index": {"mean": 4.215, "standard_error": 0.075, "cells": 4}, "static_dielectric_constant": {"mean": 25.853, "standard_error": 1.973, "cells": 4}, "tauc_gap_ev": {"mean": 0.692, "standard_error": 0.034, "cells": 4}, "mean_coordination": {"mean": 2.917, "standard_error": 0.02, "cells": 6}, "mean_bond_length_angstrom": {"mean": 2.639, "standard_error": 0.005, "cells": 6}, "formation_energy_ev_per_atom": {"mean": -0.067, "standard_error": 0.002, "cells": 6}, "reuss_lower_bound_on_youngs_modulus_gpa": 26.114, "neighbours": {"Ge": {"Ge": {"number": 0.571, "median_distance_angstrom": 2.505}, "Sb": {"number": 0.929, "median_distance_angstrom": 2.707}, "Se": {"number": 2.31, "median_distance_angstrom": 2.42}}, "Sb": {"Ge": {"number": 0.5, "median_distance_angstrom": 2.707}, "Sb": {"number": 1.718, "median_distance_angstrom": 2.921}, "Se": {"number": 0.983, "median_distance_angstrom": 2.654}}, "Se": {"Ge": {"number": 1.212, "median_distance_angstrom": 2.42}, "Sb": {"number": 0.958, "median_distance_angstrom": 2.654}}}, "spectrum": {"note": "Near and below the gap it includes the defect states that so fast a quench leaves.", "photon_energy_ev": [0.2, 0.7, 1.2, 1.7, 2.2, 2.7, 3.2, 3.7], "epsilon_2": [0.0, 1.979, 6.044, 10.675, 13.879, 15.056, 15.313, 14.566]}, "notes_on_the_results": {"remarks": ["Cell 3's response to a field is kept, but is doubtful. Its gap in r²SCAN is under 0.25 eV on the spectrum's finer mesh, and defect levels often inflate such a cell's ε∞, which here is 15.1.", "Where a cell's gap on that mesh is over 0.25 eV, ε∞ is 17.1, 13.5, 16.3.", "HSE06's highest filled and lowest empty levels at Γ, which may be a defect's, lie 0.52, 0.65, 0.80, 0.88 eV apart in the cells. It puts the six levels on each side of the gap 0.30 eV further apart, on average, than r²SCAN does.", "The cells' own indices are 4.330, 3.987, 4.280, 4.270, and those cells' mean density is 5.319 g/cm³.", "These cells' mean spectrum absorbs at the index's wavelength (α is about 20,000 cm⁻¹), so that figure is the real part."]}, "run_times": ["melt and quench on a learned NEP in LAMMPS, and an anneal on PET-MAD-S 1.6, 6 runs (98 to 102 atoms): 1,108 to 1,361 s each on 4 vCPUs (AMD EPYC).", "r²SCAN+rVV10 relaxation in VASP, 6 runs (98 to 102 atoms): 443 to 3,405 s each on 16 vCPUs (AMD EPYC, Intel Xeon).", "r²SCAN response to a field in VASP, 4 runs (98 to 102 atoms): 1,891 to 5,380 s each on 16 vCPUs (AMD EPYC).", "r²SCAN+rVV10 force constants in VASP, 4 runs (98 to 102 atoms): 525 to 685 s each on 16 vCPUs (AMD EPYC, Intel Xeon).", "r²SCAN+rVV10 elastic constants in VASP, 6 runs (98 to 102 atoms): 970 to 2,242 s each on 16 vCPUs (AMD EPYC, Intel Xeon).", "HSE06 levels in VASP, 4 runs (98 to 102 atoms): 185 to 273 s each on 16 vCPUs (AMD EPYC, Intel Xeon).", "r²SCAN optical spectrum in VASP, 4 runs (98 to 102 atoms): 380 to 731 s each on 16 vCPUs (AMD EPYC, Intel Xeon)."]}